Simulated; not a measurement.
{"formula": "V2IrPd", "space_group": "P4/mmm", "property": "relaxed structure and formation energy", "method": {"name": "r²SCAN", "program": "dft", "known_error": "On magnetic metals in our tests, it missed measured formation enthalpies by 0.08 eV per atom and volumes by 2% on average. Its competing phases and elements may have used any of our builds. Put on one zero, their energies agreed within 0.13 meV per atom in nine of ten, but about one magnetic run in fifty ended in another state."}, "notes": ["A learned potential took the relaxation's first steps, and DFT finished it. No distortion of lower symmetry was looked for, except any that an order of spins or orbitals brings, so the crystal may be unstable against one.", "The values with spin–orbit coupling rest on a further run, with no atom moved and the spins started along c. All the others leave it out.", "The hull is built from a list of measured and predicted phases of these elements, in the same method. Most of those were relaxed by a learned potential and then loosely by DFT, which in a few left the potential's cell as it was.", "In our tests the cohesive energies of 22 transition metals missed by 0.4 eV per atom on average, and a compound carries its elements' errors in proportion.", "The states at the Fermi level are averaged over about 0.1 eV.", "The formation energy is relative to bcc V, fcc Ir and fcc Pd (ferromagnetic in r²SCAN, unlike the real metal; the moments lower that metal by about 10 meV per Pd atom).", "Our list of phases has no other structure of this formula, so none was compared."], "caution": "Some of these results are doubtful; see the notes after them.", "structure": {"cell": {"a": 3.839, "c": 3.747}, "sites": [["V", "2e", 0, 0.5, 0.5], ["Ir", "1a", 0, 0, 0], ["Pd", "1c", 0.5, 0.5, 0]], "relaxed_in": "r²SCAN", "before_relaxation": {"source": "a calculated one from the Alexandria database", "space_group": "P4/mmm", "cell": {"a": 3.844, "c": 3.798}, "sites": [["V", "2e", 0, 0.5, 0.5], ["Ir", "1a", 0, 0, 0], ["Pd", "1c", 0.5, 0.5, 0]]}}, "values": {"formation_energy_eV_per_atom": -0.377, "energy_above_hull_meV_per_atom": 109, "cohesive_energy_eV_per_atom": 5.52, "band_gap_eV": 0.0, "states_at_fermi_level_per_eV_per_atom": 0.85, "unenhanced_sommerfeld_coefficient_mJ_per_K2_per_mol_of_atoms": 1.99, "density_g_per_cm3": 12.04, "volume_Å3_per_atom": 13.81, "magnetic_order": "antiferromagnetic", "kind_of_order_is_decided_in_this_method": true, "net_moment_μB_per_formula_unit": 0.0, "formation_energy_with_spin_orbit_eV_per_atom": -0.378, "band_gap_with_spin_orbit_eV": 0.0, "states_at_fermi_level_with_spin_orbit_per_eV_per_atom": 0.83, "dimensions_of_bonding": 3, "is_polar": false, "nearest_neighbours_Å": {"V–Ir": 2.68, "V–Pd": 2.68}, "neighbours": {"V": "4 Ir at 2.68 Å, 4 Pd at 2.68 Å and 4 V at 2.71 Å [cuboctahedron]", "Ir": "8 V at 2.68 Å and 4 Pd at 2.71 Å [cuboctahedron]", "Pd": "8 V at 2.68 Å and 4 Ir at 2.71 Å [cuboctahedron]"}, "shortest_distances_of_other_pairs_Å": {"Ir–Ir": 3.75, "Pd–Pd": 3.75}, "lowest_mixture_of_other_formulas": [{"formula": "VIr", "space_group": "Cmmm", "share_of_atoms": 0.375, "formation_energy_eV_per_atom": -0.605, "structure_is_from": "the Materials Project"}, {"formula": "VPd2", "space_group": "Immm", "share_of_atoms": 0.375, "formation_energy_eV_per_atom": -0.314, "structure_is_from": "the Materials Project"}, {"formula": "V3Ir", "space_group": "Pm-3n", "share_of_atoms": 0.25, "formation_energy_eV_per_atom": -0.563, "structure_is_from": "the Materials Project"}], "energy_above_that_mixture_meV_per_atom": 109}, "notes_on_the_results": {"notes": ["DFT often gives a metal weak moments that the real one lacks, so this one's may not be real."]}, "run_times": {"relaxation_and_ground_state": ["The learned potential PET-OMat, first guess at the structure, which DFT may not use (4 atoms): 6 s on 4 vCPUs (AMD EPYC).", "r²SCAN single point, 10 runs: from 4 s (4 atoms, 150 k-points, spin-polarised) to 47 s (8 atoms, 432 k-points, spin-polarised, light settings) on 4 vCPUs (Intel Xeon), summing to 3.2 min.", "r²SCAN relaxation, 2 runs (4 atoms, 686 k-points, 6 steps): 12 to 15 s each on 4 vCPUs (Intel Xeon).", "r²SCAN relaxation, 3 runs (4 atoms): from 14 s (686 k-points, spin-polarised, 5 steps) to 31 s (3,744 k-points, spin-polarised, 5 steps) on 16 vCPUs (Intel Xeon), summing to 61 s.", "r²SCAN single point with band energies (4 atoms, 3,744 k-points, bands at 559 k-points, spin-polarised): 21 s on 16 vCPUs (Intel Xeon).", "r²SCAN single point with density of states (4 atoms, 2,662 k-points, spin-polarised): 29 s on 16 vCPUs (Intel Xeon).", "r²SCAN+SOC single point with density of states (4 atoms, 2,662 k-points): 23 s on 16 vCPUs (Intel Xeon).", "Together these used 51 vCPU-minutes."]}}